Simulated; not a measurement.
{"formula": "SrV3O7", "space_group": "Pnma", "property": "dielectric response", "method": {"name": "PBEsol+U (U = 2.4 eV on V) perturbation theory, at 0 K, in its magnetic order", "program": "dft", "known_error": "In our tests of PBEsol on magnetic insulators, nearly all with a U, the electronic permittivity was typically 17% above the measured one (17 crystals, whose mean errors ran from 5 to 40%), and the static one typically 15% off, mostly too high, and at worst by about 43% (19, many measured at room temperature)."}, "notes": ["The indices and the reflectance, at normal incidence, hold well below the gap and above the vibrations, and the polarisability is by Clausius and Mossotti's relation. A single permittivity is a mean over directions, and the single index and the reflectance follow from the mean electronic permittivity. The principal indices are listed lowest first, and the birefringence is their spread.", "Tensors have x along a and y in the plane of a and b, and a Born tensor is that of the atom at its site's listed position, with a row for each direction of the field. An element's sites are numbered in the structure's order.", "The listed frequencies are harmonic, at Γ and transverse, with each degenerate set given once. Stability away from Γ wasn't calculated.", "The remaining notes are on the crystal's structure and ground state.", "r²SCAN+U can choose the wrong magnetic order, or give one to a crystal that really has none.", "A U can give moments to a compound with one d electron that really has none, as it does the metal SrVO₃, and VO₂, whose ions really pair."], "structure": {"cell": {"a": 10.918, "b": 10.471, "c": 5.28}, "sites": [["Sr", "4c", 0.0726, 0.25, 0.2207], ["V", "4c", 0.293, 0.25, 0.7261], ["V", "8d", 0.1897, 0.5177, 0.7312], ["O", "4c", 0.4417, 0.25, 0.7178], ["O", "8d", 0.0455, 0.5516, 0.7415], ["O", "8d", 0.2273, 0.1201, 0.4923], ["O", "8d", 0.2315, 0.1203, 0.9653]], "relaxed_in": "r²SCAN+U (U = 1 eV on V)", "starting_structure": "a calculated one from the Materials Project"}, "values": {"static_permittivity": 7.81, "electronic_permittivity": 3.86, "ionic_permittivity": 3.95, "refractive_index": 1.96, "principal_refractive_indices": [1.908, 1.969, 2.016], "birefringence": 0.108, "reflectance_below_the_gap": 0.106, "electronic_polarisability_Å3_per_formula_unit": 17.8, "static_permittivity_tensor": [[7.01, 0, 0], [0, 7.94, 0], [0, 0, 8.47]], "electronic_permittivity_tensor": [[3.64, 0, 0], [0, 4.06, 0], [0, 0, 3.88]], "born_charges_e": [{"site": "Sr", "mean": 2.82, "tensor": [[3.38, 0, 0.09], [0, 2.76, 0], [0.06, 0, 2.3]]}, {"site": "V1", "mean": 3.23, "tensor": [[2.55, 0, -0.05], [0, 4.24, 0], [-0.16, 0, 2.91]]}, {"site": "V2", "mean": 3.09, "tensor": [[2.84, -0.15, -0.05], [-0.46, 2.91, 0.04], [-0.08, 0.04, 3.51]]}, {"site": "O1", "mean": -1.35, "tensor": [[-2.42, 0, 0.25], [0, -0.73, 0], [0.29, 0, -0.9]]}, {"site": "O2", "mean": -1.47, "tensor": [[-2.56, 0.63, 0.13], [0.98, -1.15, -0.1], [0.15, -0.11, -0.71]]}, {"site": "O3", "mean": -1.98, "tensor": [[-1.04, 0.02, 0.09], [-0.1, -2.45, -0.44], [0.26, -0.4, -2.45]]}, {"site": "O4", "mean": -1.99, "tensor": [[-1.0, 0.05, -0.1], [-0.09, -2.45, 0.47], [-0.26, 0.48, -2.51]]}], "infrared_active_frequencies_cm-1": [86, 95, 97, 119, 133, 150, 152, 154, 162, 171, 175, 190, 193, 196, 211, 257, 259, 266, 273, 277, 290, 307, 316, 327, 371, 378, 391, 418, 425, 445, 464, 486, 488, 511, 534, 543, 553, 573, 573, 644, 648, 673, 699, 947, 947, 956, 978, 1047], "permittivity_that_each_adds": [0.3, 0.0, 0.0, 0.2, 0.08, 0.2, 0.66, 0.08, 0.02, 0.02, 0.0, 0.01, 0.02, 0.05, 0.08, 0.0, 0.11, 0.0, 0.0, 0.03, 0.0, 0.0, 0.01, 0.0, 0.0, 0.14, 0.0, 0.0, 0.0, 0.0, 0.16, 0.0, 0.08, 0.0, 0.03, 0.83, 0.56, 0.01, 0.0, 0.03, 0.0, 0.0, 0.01, 0.01, 0.0, 0.03, 0.17, 0.0], "other_optical_frequencies_cm-1": [46, 48, 76, 81, 82, 84, 92, 105, 107, 113, 114, 126, 135, 141, 154, 155, 159, 160, 168, 176, 185, 193, 205, 207, 210, 211, 217, 223, 241, 248, 258, 266, 267, 268, 289, 291, 310, 317, 320, 322, 325, 326, 333, 333, 335, 371, 376, 385, 391, 395, 415, 420, 435, 436, 445, 466, 481, 486, 510, 513, 514, 534, 543, 545, 550, 553, 570, 573, 642, 645, 650, 677, 679, 680, 937, 954, 982, 987, 988, 1008, 1020], "highest_polar_longitudinal_frequency_cm-1": 1052}, "ground_state": {"method": "r²SCAN+U", "program": "dft", "energy_above_hull_meV_per_atom": 10, "magnetic_order": "antiferromagnetic"}, "notes_on_the_results": {"notes": ["Perturbation theory here doesn't take r²SCAN+U with spin, so the crystal was relaxed again in PBEsol+U, with a U of 2.4 eV on V. These results are for that crystal, and the structure that is given is the one from which it began. The new cell is 1.3% larger, and its gap on the k-mesh is 2.23 eV.", "Of the 3.95 that the ions add to the mean permittivity, 0.83 comes from the vibration at 543 cm⁻¹ (kinetic energy 69% O and 31% V), 0.66 from that at 152 cm⁻¹ (55% Sr, 34% O and 11% V) and 0.56 from that at 553 cm⁻¹ (59% O and 41% V). The lowest vibration that adds 0.1 or more is at 86 cm⁻¹ (49% O, 27% Sr and 24% V), and adds 0.30. The polar vibrations' mean frequency, weighted by what each adds and taken over inverse squares, is 185 cm⁻¹.", "The lowest optical vibration's kinetic energy is 36% V, 33% Sr and 31% O, and the highest one's 75% O and 25% V.", "The structure's symmetry forbids piezoelectricity."]}, "run_times": {"this_property": ["PBEsol+U single point, 3 runs (44 atoms, spin-polarised): from 16 s (20 k-points) to 61 s (72 k-points) on 16 vCPUs (AMD EPYC), summing to 2.0 min.", "PBEsol+U search for the lowest filling of the orbitals (44 atoms, 4 k-points, spin-polarised, light settings): 31 s on 4 vCPUs (AMD EPYC).", "PBEsol+U relaxation (44 atoms, 20 k-points, spin-polarised, 10 steps): 2.5 min on 16 vCPUs (AMD EPYC).", "PBEsol+U single point with band energies, 3 runs (44 atoms, 72 k-points, spin-polarised): from 62 s (bands at 10 k-points) to 2.9 min (bands at 70 k-points) on 16 vCPUs, summing to 5.3 min.", "PBEsol+U DFPT Γ-point phonons, permittivity and Born charges with their ground state (44 atoms, 24 k-points, 96-point k-mesh for the field's response in a reduced basis, spin-polarised): 1.7 h on 32 vCPUs (Intel Xeon).", "Together these used 58 vCPU-hours."]}}